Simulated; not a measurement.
{"series": "Knocking Cl, kicked with any ligands of its own, off bare TiN(100), along the normal, after a modification (N replaced by 3 Cl)", "what_changes": "the coverage, and with it the site", "about": "These values are gathered from the members' own records, and the series may have further members that aren't given here. A pair of members is compared in the methods that have both. The methods disagree on it if two put it in opposite orders, each by more than any stated margin, and it's otherwise too close to tell if one is within that margin. Signs are counted likewise. A percentage is null where the mean size is within the margin. Agreement between methods doesn't show that they're right.", "quantities": [{"quantity": "the least kick that takes it off, in eV", "methods_and_checks": ["Molecular dynamics in r²SCAN in VASP, on few k-points, with each threshold found to within 3%. Where surfaces are compared, each has one site, chosen for its few bonds to the host, and beside a foreign atom if any is. It needn't be the easiest site. A group's atoms all get the same velocity, and the threshold for a recoil of just one of them could be quite different. A sample was searched again in other functionals. Three thresholds in r²SCAN were checked against electron-beam damage. A threshold's largest part is the energy to free an atom, which was checked by 24 elements' cohesive energies, without zero-point or spin–orbit terms. In r²SCAN those are a mean of 0.36 eV (6%) off, and the differences between elements 0.51 eV (25%), of which 94% have the right sign. The three thresholds meet the marks that were set beforehand, and those differences miss theirs, of 20%. Neither check has a surface of this sort, so it's unchecked."], "members": [{"member": "1 in the cell, or 1.4 per nm²: Cl from atom 63, with 1 bond to Ti", "note": "Its own record lists doubts.", "r²SCAN": 4.17}, {"member": "2 in the cell, or 2.8 per nm²: Cl from atom 63, with 2 bonds to Ti", "note": "After a weaker kick it comes back while moving fast sideways, and might then bounce off. Its own record lists doubts.", "r²SCAN": 6.81}, {"member": "4 in the cell, or 5.6 per nm²: Cl from atom 63, with 1 bond to Ti", "note": "The search stopped early, as it reached its limit of trials. The threshold lies between 0.7043 and 0.827 eV. Its own record lists doubts."}]}, {"quantity": "the frozen removal energy, in eV", "methods_and_checks": ["In VASP, on few k-points. The energy to take the kicked atoms far away with every atom frozen, theirs and the slab's, as single points on the r²SCAN structure. The slab and the free atoms are each neutral, and each the lowest that a few starting spins led to. The other methods start from r²SCAN's electronic states, and only rVV10 has long-range dispersion. Nothing relaxes, so it's more than a desorption energy. It can't be measured."], "members": [{"member": "1 in the cell, or 1.4 per nm²: Cl from atom 63, with 1 bond to Ti", "note": "Its own record lists doubts.", "r²SCAN": 4.28, "r²SCAN+rVV10": 4.42, "PBEsol": 4.29, "RPBE": 3.83}, {"member": "2 in the cell, or 2.8 per nm²: Cl from atom 63, with 2 bonds to Ti", "note": "Its own record lists doubts.", "r²SCAN": 4.93, "r²SCAN+rVV10": 5.11, "PBEsol": 5.18, "RPBE": 4.43}, {"member": "4 in the cell, or 5.6 per nm²: Cl from atom 63, with 1 bond to Ti", "note": "Its own record lists doubts.", "r²SCAN": 3.87, "r²SCAN+rVV10": 3.98, "PBEsol": 4.28, "RPBE": 3.67}], "agreement": {"margin": 0.1, "all methods": {"on_each_member's_sign": {"agree": 3, "disagree": 0}, "on_each_pair's_order": {"agree": 2, "disagree": 0, "too_close_to_tell": 1}}, "r²SCAN+rVV10 against r²SCAN": {"on_each_member's_sign": {"agree": 3, "disagree": 0}, "on_each_pair's_order": {"agree": 3, "disagree": 0}, "mean_difference": 0.143, "mean_absolute_difference_as_percent_of_the_mean_size": 3.3, "mean_absolute_difference_in_changes_between_members_as_percent_of_their_mean_size": 6.6}, "PBEsol against r²SCAN": {"on_each_member's_sign": {"agree": 3, "disagree": 0}, "on_each_pair's_order": {"agree": 2, "disagree": 0, "too_close_to_tell": 1}, "mean_difference": 0.223, "mean_absolute_difference_as_percent_of_the_mean_size": 5.1, "mean_absolute_difference_in_changes_between_members_as_percent_of_their_mean_size": 37.7}, "RPBE against r²SCAN": {"on_each_member's_sign": {"agree": 3, "disagree": 0}, "on_each_pair's_order": {"agree": 3, "disagree": 0}, "mean_difference": -0.383, "mean_absolute_difference_as_percent_of_the_mean_size": 8.8, "mean_absolute_difference_in_changes_between_members_as_percent_of_their_mean_size": 28.3}}}]}